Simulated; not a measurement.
{"formula": "FeNi3", "space_group": "I4/mmm", "property": "dilute substitutional solute", "of": {"solute": "Cu"}, "method": {"name": "r²SCAN supercell, relaxed in a fixed cell and corrected for its strain", "program": "dft", "known_error": "In pure non-magnetic metals, plain r²SCAN missed 22 measured heats of solution by 0.13 eV on average and up to 0.5, 32 changes of volume by 0.6 Å³ and up to 3.8, with transition metals' the worst, and 18 bindings with a vacancy by 0.07 eV and up to 0.2, and all three heats at saturation were 0.3 to 0.7 eV too high; no compound was checked; no magnet was checked in this functional."}, "notes": ["One atom of Cu took the place of one of Ni or Fe in a ferromagnetic supercell of 64 atoms that repeats every 9.9 Å, and the atoms were relaxed in the fixed cell. Each of three unlike sites was calculated.", "An element's sites are numbered in the order in which the structure lists them.", "The remaining notes are on the crystal's structure and ground state.", "r²SCAN puts the magnetic metals Cr, Fe and Co too low in energy beside many of their compounds, so one that has been made can seem unstable, most of all where that element is among its competing phases.", "r²SCAN can give a metal moments that are too large, or that the real one lacks, and can choose the wrong order."], "structure": {"cell": {"a": 3.514, "c": 7.02}, "sites": [["Fe", "2a", 0, 0, 0], ["Ni", "2b", 0, 0, 0.5], ["Ni", "4d", 0, 0.5, 0.25]], "relaxed_in": "r²SCAN", "starting_structure": "a calculated one from the Materials Project"}, "values": {"replaces": "Ni", "site": ["Ni", "2b", 0, 0, 0.5], "heat_of_solution_from_its_element_eV": 0.13, "chemical_potential_of_the_replaced_atom_for_that_heat_from_its_element_eV": -0.05, "heat_of_solution_at_saturation_eV": 0.28, "change_of_volume_Å3_per_solute_atom": 0.8}, "ground_state": {"method": "r²SCAN", "program": "dft", "energy_above_hull_meV_per_atom": 32, "magnetic_order": "ferromagnetic"}, "notes_on_the_results": {"notes": ["Its heat of solution on Ni1 is 0.13 eV, counted from fcc Cu (space group Fm-3m). That is for the growth of the host that favours the solute most, with a chemical potential, counted from the element at 0 K, of −0.05 eV for Ni, in equilibrium with solid Fe₃Ni₇ from Alexandria and solid FeNi₅ from Alexandria. The heat would be 0.31 eV on Ni2 and 0.41 eV on Fe, in the growth that favours each. At saturation the heat on Ni1 is 0.28 eV, with chemical potentials, counted from the elements at 0 K, of −0.16 eV for Cu and −0.05 eV for Ni, in equilibrium with solid Fe₃Ni₇ from Alexandria, solid FeNi₅ from Alexandria and solid Fe₄Ni₁₅Cu from Alexandria. That heat depends on how stable solid Fe₃Ni₇, solid FeNi₅ and solid Fe₄Ni₁₅Cu really are, for which only a predicted structure was used. The higher the heat at saturation, the less dissolves.", "With the Cu on Ni1, relaxing moves the nearest atoms: 8 Ni by 0.01 Å outwards; 4 Fe by 0.02 Å outwards. The Cu stays on the site, and as nearest neighbours has 4 Fe at 2.50 Å and 8 Ni at 2.50 Å. By the cell's stress and the host's bulk modulus, each atom of Cu would swell the crystal by 0.8 Å³, or 8% of a mean atom's volume. The Cu has next to no moment. It changes the crystal's net moment by −0.96 μB.", "On Ni2 the Cu would change the volume by +1.0 Å³, and has 8 Ni at 2.49 Å and 4 Fe at 2.51 Å. On Fe it would change the volume by −0.4 Å³, and has 12 Ni at 2.49 Å.", "No site between the atoms was calculated. Each cell was relaxed again after the Cu had been pushed 0.3 Å off its place, so that no symmetry could hold it. That gained no more than 0.02 eV. A lower form may still have been missed. Zero-point motion and the entropy of vibrations are left out.", "The remaining notes are on the crystal's structure and ground state.", "The crystal lies 32 meV per atom above another structure of this formula, a measured one (COD 9013941) in space group Pm-3m."]}, "run_times": {"this_property": ["Choice of a supercell: 4 s on 16 vCPUs (Intel Xeon).", "r²SCAN single point, 12 runs (spin-polarised): from 25 s (64 atoms, 3×3×3 k-mesh) to 12 min (64 atoms, 192 k-points) on 16 vCPUs, summing to 28 min.", "r²SCAN relaxation in a fixed cell, 9 runs (64 atoms, 3×3×3 k-mesh, spin-polarised): from 33 s to 3.5 min (both of those: 4 steps) on 16 vCPUs, summing to 16 min.", "Together these used 12 vCPU-hours.", "Its runs, timed or not, include those on the perfect crystal, but not any shared ones behind its elements' energies and its competing phases."]}}